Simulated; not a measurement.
{"formula": "Nd5Ge3C", "space_group": "P6_3/mcm", "property": "electric field gradients and quadrupole couplings", "method": {"name": "r²SCAN", "program": "our DFT code", "known_error": "In our tests on 74 crystals, 83 quadrupole couplings of various elements lay typically 10% from the measured ones, and within 25% four times in five, though small ones can be far off."}, "notes": ["The gradients are for atoms at rest. Vzz is the tensor's principal value of largest size. A coupling is the size of eQVzz/h, for the isotope's tabulated quadrupole moment Q (Stone, IAEA, INDC(NDS)-0833, 2021). A site's number counts its element's sites in the structure's order.", "In our tests on five metals of lanthanides with 4f in the core, each relaxed in both codes, our DFT code's and VASP's gradients at atoms other than the lanthanide and Pt differed by up to a quarter, and small ones and their asymmetries by more.", "Any hyperfine field from the 4f moments of Nd is left out.", "The remaining notes are on the crystal's structure and ground state.", "Nd is calculated as trivalent, with its 4f electrons held in the core, so their moment and levels are left out. Its PAW file is pslibrary's, regenerated with an added f projector that was set by agreement with VASP."], "caution": "Some of these results are doubtful; see the notes after them.", "values": {"sites": {"Nd1": {"Vzz_1e21_V_per_m2": null}, "Nd2": {"Vzz_1e21_V_per_m2": null}, "Ge": {"Vzz_1e21_V_per_m2": 10.1, "asymmetry": 0.14, "Vzz_axis": "along c", "isotope": "73Ge", "quadrupole_coupling_size_MHz": 47.8, "highest_NQR_line_MHz": 7.95}, "C": {"Vzz_1e21_V_per_m2": -1.25, "asymmetry": 0.0}}}, "structure": {"cell": {"a": 8.811, "c": 6.826}, "sites": [["Nd", "4d", "1/3", "2/3", 0], ["Nd", "6g", 0.2217, 0, 0.25], ["Ge", "6g", 0.5878, 0, 0.25], ["C", "2b", 0, 0, 0]], "relaxed_in": "r²SCAN", "starting_structure": "a calculated one from the Materials Project"}, "ground_state": {"method": "r²SCAN", "program": "our DFT code", "energy_above_hull_meV_per_atom": 86, "magnetic_order_without_4f_moments": "none"}, "notes_on_the_results": {"notes": ["In 10²¹ V/m², Vzz comes out as +0.32 (asymmetry 0.00) at Nd1 and −11.7 (asymmetry 0.10) at Nd2. That isn't given as a value, since the 4f electrons are frozen as a round shell, which leaves out their own gradient.", "By Löwdin's projections, Ge's p orbital along the axis of Vzz holds 0.98 electrons, and the two across it 1.12 each on average. These counts move charge from anions to cations, so they compare only between sites with like neighbours, and to about 0.03 electron. In our tests an imbalance of under 0.2 electron followed the gradient poorly.", "At C, a coarser mesh of k-points may change the gradient by up to a quarter, or by 0.04 × 10²¹ V/m² where it is small."]}, "run_times": {"this_property": ["Our DFT code, r²SCAN single point with electric field gradients, 2 runs (18 atoms): 13 s (288 k-points) and 19 s (640 k-points) on 16 vCPUs (AMD EPYC).", "Our DFT code, r²SCAN single point (18 atoms, 288 k-points): 22 s on 16 vCPUs (AMD EPYC).", "Together these used 14 vCPU-minutes."]}}